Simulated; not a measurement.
{"formula": "Ba3TiS5", "space_group": "I4/mcm", "property": "point defect", "of": {"defect": "interstitial S"}, "method": {"name": "r²SCAN+rVV10 supercell at one k-point, searched from several starting structures in PBEsol, corrected for its size, and set against HSE06's band edges", "program": "VASP 6.6.1, with our DFT code for the band edges and the permittivity, and pydefect 0.10.1 for the correction", "known_error": "This sort of defect wasn't checked systematically, but donors' levels deeper than 0.1 eV were 0.4 eV from measured ones on average, and anion vacancies' 0.6 eV; formation energies were 0.5 eV off for Schottky and Frenkel pairs, nearly all in halides, and a like calculation of neutral oxygen vacancies was 0.8 eV off."}, "notes": ["Charges from +2 to −2 were calculated, in a supercell of 72 atoms whose images lie 11.9 Å apart. There, at one mean-value k-point, away from Γ, VASP relaxed 16 defect structures with PBEsol, and then, with r²SCAN+rVV10, the best at each charge that the defect held. A relaxation stops, often at its first step in the second functional, once it is predicted to gain under 4 meV more in the first or 8 meV in the second, and that gain is counted. One that runs out of steps may have up to 50 meV left. The size correction (after Kumagai and Oba) uses a static permittivity of 14 to 24 by axis.", "The remaining notes are on the crystal's structure and ground state.", "The gap in r²SCAN+rVV10 is typically 20 to 30% too narrow, by our tests."], "caution": "Some of these results are doubtful; see the notes after them.", "structure": {"cell": {"a": 8.421, "c": 13.869}, "sites": [["Ba", "4a", 0, 0, 0.25], ["Ba", "8h", 0.1612, 0.6612, 0], ["Ti", "4b", 0, 0.5, 0.25], ["S", "4c", 0, 0, 0], ["S", "16l", 0.1492, 0.6492, 0.3478]], "relaxed_in": "r²SCAN+rVV10", "starting_structure": "a measured one from the Crystallography Open Database"}, "values": {"host_band_gap_eV": 2.21, "stable_charges": [2, 1, 0, -2], "transition_levels": [{"charges": "+2/+1", "above_valence_band_eV": 0.03, "below_conduction_band_eV": 2.18}, {"charges": "+1/0", "above_valence_band_eV": 0.32, "below_conduction_band_eV": 1.89}, {"charges": "0/-2", "above_valence_band_eV": 1.93, "below_conduction_band_eV": 0.27}], "formation_energy_with_fermi_level_at_valence_band_top_eV": {"+2": 0.44, "+1": 0.47, "0": 0.79, "-1": 2.91, "-2": 4.65}, "formation_energy_with_fermi_level_in_mid_gap_eV": 0.79, "growth_for_these_energies": {"favours_the_defect": "most", "chemical_potentials_from_elements_at_0_K_eV": {"S": -0.14}, "in_equilibrium_with": ["solid Ba₂TiS₄ from the Materials Project", "solid BaS₃ from the Materials Project"]}, "opposite_growth": {"chemical_potentials_from_elements_at_0_K_eV": {"S": -1.9}, "in_equilibrium_with": ["solid BaS from the Materials Project", "solid TiS from the Materials Project"], "adds_to_formation_energy_eV": 1.77}, "unpaired_electrons": {"+2": 0, "+1": 1, "0": 0, "-2": 0}, "capture_of_a_carrier": {"charge_before": -2, "captures": "hole", "zero_phonon_line_eV": 1.75, "relaxation_energy_eV": 0.91, "mean_phonon_energy_meV": 25, "huang_rhys_factor": 36.9, "classical_barrier_to_nonradiative_capture_eV": 0.19, "emission_peak_if_radiative_eV": 0.84, "emission_width_at_300_K_eV": 0.53}}, "ground_state": {"method": "r²SCAN+rVV10", "program": "our DFT code", "energy_above_hull_meV_per_atom": 0, "magnetic_order": "none"}, "notes_on_the_results": {"notes": ["Aligned by the mean electrostatic potential, HSE06's valence-band top lies 0.33 eV below r²SCAN+rVV10's, and its conduction-band bottom 0.26 eV above r²SCAN+rVV10's, whose gap is 1.61 eV with the supercell's settings. Unless it is said below, a deep level stays put while those edges move, so its depth changes by that edge's shift.", "The level (0/−2) takes more than one electron at once (negative U), and there the charge −1 lies 0.19 eV higher.", "At a charge of −2, it has 1 Ti at 2.31 Å and 3 Ba at 2.85 to 3.09 Å, and one S atom has moved 1.4 Å away from it. At a charge of 0, it has 1 S at 2.06 Å, and one S atom has moved 1.0 Å away from it. At a charge of +1, with one unpaired electron and 69% of the atoms' spin on two S, it has 1 S at 2.00 Å, and one S atom has moved 1.0 Å away from it. At a charge of +2, it has 2 S at 2.06 to 2.16 Å.", "From its element at 0 K, whatever else that would form, it costs 0.14 eV less.", "At a charge of −2 the defect can capture a hole from the valence-band top, which frees 1.75 eV. The atoms then move, by 4.3 amu^½ Å in mass-weighted distance, and give 0.91 eV to phonons, so the emission peaks at 0.84 eV. Of that relaxation, 0.19 eV is the correction for the cell's size, mostly for the ions' polarisation beyond it. The motion and its forces are only those within the cell. By the forces that set off that motion, the phonons' mean energy is 25 meV, and so the Huang–Rhys factor is 37. That makes the band 0.35 eV wide at half its height in the cold, and 0.53 eV at 300 K. The two states' parabolas cross 0.19 eV up, which is the classical barrier to capture without light. Any error in HSE06's gap passes into these energies. This capture is at the level (−1/−2), 1.75 eV above the valence-band top and 0.46 eV below the conduction-band bottom. That isn't among the levels above, since the state at a charge of −1 misses being stable by 0.19 eV where it comes nearest. In that state, with one unpaired electron and 70% of the atoms' spin on two S, it has 1 Ti at 2.37 Å, 1 S at 2.42 Å and 3 Ba at 2.95 to 3.16 Å, and one S atom has moved 1.2 Å away from it. Stiff modes rule the phonons' mean energy, so the Huang–Rhys factor is a lower bound. In our tests in GaN, this method's emission peaks were 0.15 to 0.9 eV too low.", "That near the valence-band top, and at so high a charge, (+2/+1) may not lie in the gap at all, given the error of the correction for the cell's size. That near the conduction-band bottom, and at so high a charge, (0/−2) may not lie in the gap at all, given the error of the correction for the cell's size. Not every starting structure settled in the search for a distortion that traps a hole at a charge of −2, so a lower state at a charge of −1 may have been missed.", "These further numbers aren't settled. At a charge of −1 the search for a trapped hole found one that is bound by 1.63 eV, but its level reached the gap's other edge, where this method can't follow it. The distortion that traps the hole costs 0.45 eV, so that its light would peak at 0.13 eV.", "The level (+2/+1) lies inside r²SCAN's own valence band, and would leave the gap if it moved with that edge to HSE06's. The level (+1/0) lies inside r²SCAN's own valence band, and would leave the gap if it moved with that edge to HSE06's. Each charge's spin was chosen at a k-point that splits degenerate levels, and in PBEsol unless another came close there, so a higher one may be the true one. Only its likeliest places were calculated, so a lower one may have been missed. Only the nearest neighbours are listed, so longer bonds may be left out."]}, "run_times": {"this_property": ["Our DFT code, r²SCAN single point, 2 runs (18 atoms): 11 s (3×3×3 k-mesh) and 15 s (75 k-points) on 4 vCPUs (AMD EPYC).", "Our DFT code, r²SCAN single point with band energies (18 atoms, 3×3×3 k-mesh, bands at 38 k-points): 11 s on 16 vCPUs (AMD EPYC).", "Our DFT code, r²SCAN single point with band energies, 2 runs (18 atoms): 17 s (75 k-points, bands at 4 k-points) and 19 s (3×3×3 k-mesh, bands at 17 k-points) on 4 vCPUs (AMD EPYC).", "Our DFT code, HSE06 single point with band energies (18 atoms, 3×3×3 k-mesh, bands at 3 k-points): 1.9 min on 16 vCPUs (AMD EPYC).", "Our DFT code, r²SCAN DFPT Γ-point phonons, permittivity and Born charges with their ground state (18 atoms, 32 k-points, further k-points of its own for the field's response): 56 s on 16 vCPUs (AMD EPYC).", "pydefect, finite-size charge corrections, 26 runs: 2 to 7 s each on 4 vCPUs (AMD EPYC), summing to 94 s.", "Its runs, timed or not, include those on the perfect crystal, and any on an element, but not those behind its hull of competing phases."]}}